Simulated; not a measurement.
{"formula": "UBrClF", "space_group": "R3m", "property": "magnetic ordering temperature, exchange couplings and magnons", "method": {"name": "r²SCAN+rVV10 fit to collinear orders' energies, with a classical Monte Carlo", "program": "The DFT code and UppASD 6.0.2", "known_error": "Our tests had too few crystals with such spins to give its error."}, "notes": ["These values belong to the calculated collinear order, which may well not be the real one, and another order would have others.", "The couplings are from the energies of collinear orders, with the relaxed crystal held. 16 runs were made, in cells of up to 16 atoms. The k-meshes have 24 to 64 points.", "The Curie–Weiss temperature is much rougher than an ordering temperature, and can have the wrong sign where couplings compete.", "With the same couplings, quantum spins S would have mean-field and Curie–Weiss temperatures (S + 1)/S times as large as these classical ones.", "The remaining notes are on the crystal's structure and ground state.", "A partly filled 5f shell has several states in r²SCAN, and a calculation can end in one that is up to 0.1 eV per atom above the lowest, with another gap and another ranking of the magnetic orders.", "The ground state's moments on uranium are the spins alone, without the orbital moments that spin–orbit coupling brings. The real moments on uranium, and their order, may be quite different, or they may vanish.", "r²SCAN puts the filled 5f levels of uranium too high and the empty ones too low, so the real gap may be much wider than r²SCAN's, as it was by 1.5 to 2 eV in our tests of three dioxides.", "With spin–orbit coupling a gap in r²SCAN+rVV10 is usually too narrow, so it needn't be nearer the real one than the gap without.", "r²SCAN+rVV10 can choose the wrong magnetic order, or give one to a crystal that really has none."], "caution": "Some of these results are doubtful; see the notes after them.", "values": {"neel_temperature_K": null}, "structure": {"cell": {"a": 4.16, "c": 19.879}, "sites": [["U", "3a", 0, 0, 0], ["Br", "3a", 0, 0, 0.432], ["Cl", "3a", 0, 0, 0.2464], ["F", "3a", 0, 0, 0.6659]], "relaxed_in": "r²SCAN+rVV10", "starting_structure": "a calculated one from the Alexandria database"}, "ground_state": {"method": "r²SCAN+rVV10", "program": "dft", "energy_above_hull_meV_per_atom": 19, "magnetic_order": "antiferromagnetic"}, "notes_on_the_results": {"notes": ["The fit is too poor for any of the figures below to be given as a value. Such a misfit comes from couplings of more than two spins, from orbitals that are filled differently in different orders, or from longer couplings than could be fitted.", "They are fitted to E = −Σ J e·e over pairs of unit vectors, so a positive J favours parallel spins. There are 5 couplings, out to 8.3 Å, which take in those of longer bonds. Of the couplings, 3 are too small to tell from none, and taken as none. The fit misses the energies by 0.97 meV per spin, where those energies span 7.0 meV per spin. The spins are U 3.0 μB, by the orders' net moments. Spin–orbit coupling is left out, and the functional describes the f moments of U badly, so what follows may be far from the truth.", "The chief couplings in meV, each with the first atom's number of such neighbours and how their spins lie: U–U −1.79 (6 at 4.16 Å, 67% opposed), +0.83 (6 at 7.21 Å, 33% opposed).", "All of one atom's couplings add up to: U +5.25 meV. In such a sum each counts as positive where it favours this order. In the model, parallel spins lie 5.5 meV per spin above this order, with the structure held.", "Cooled in UppASD, the model ends in a spiral or canted state, 2.6 meV per spin below this order. That gain is 49.4% of the cooled state's energy. In that state the U–U pairs at 4.16 Å that are parallel in this order have a mean cosine of −0.50, and the U–U pairs at 4.16 Å that are opposed in this order have a mean cosine of −0.50.", "In a classical Monte Carlo (UppASD) the cooled state orders at 20 K, against 40 K in mean field. That state isn't the collinear order that was calculated. In one direction its order has next to no stiffness, since its layers or chains are hardly coupled or since couplings cancel, and a lone layer or chain of such spins never quite orders. So the Monte Carlo's figure is only an estimate: the temperature at which the order spreads across the finite sample that was simulated, or across one of its layers. Whether and where the real crystal orders would depend on its anisotropy and on quantum fluctuations, which are left out. The Curie–Weiss temperature is −22 K for these classical spins."]}, "run_times": {"this_property": ["r²SCAN+rVV10 single point, 10 runs (spin-polarised): from 4.8 min (8 atoms, 64 k-points) to 18 min (16 atoms, 24 k-points) on 4 vCPUs (Intel Xeon), summing to 1.9 h.", "r²SCAN+rVV10 single point, 6 runs (16 atoms, spin-polarised): from 2.6 min (30 k-points) to 8.6 min (36 k-points) on 16 vCPUs (Intel Xeon), summing to 35 min.", "UppASD, classical Heisenberg Monte Carlo temperature scan with the model's ground state (4 spins and 24 couplings per cell, supercells of some thousands of spins): 95 s on 16 vCPUs (AMD EPYC).", "Together these used 17 vCPU-hours."]}}